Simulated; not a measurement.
{"formula": "Ba2Mg6Au3", "space_group": "P-62m", "property": "relaxed structure and formation energy", "method": {"name": "r²SCAN", "program": "our DFT code", "known_error": "On alloys and other crystals with few anions or none in our tests, it missed measured formation enthalpies by 0.05 eV per atom and volumes by 1.5% on average. Its competing phases and elements may have used any of our builds. Put on one zero, their energies agreed within 0.13 meV per atom in nine of ten, but about one magnetic run in fifty ended in another state."}, "notes": ["A learned potential took the relaxation's first steps, and DFT finished it. No distortion of lower symmetry was looked for, except any that an order of spins or orbitals brings, so the crystal may be unstable against one.", "The values with spin–orbit coupling rest on a further run, with no atom moved. All the others leave it out. In our tests on six compounds, our DFT code and VASP differed by 0.01 eV per atom on average in the coupling's effect on the formation energy.", "The hull is built from a list of measured and predicted phases of these elements, in the same method. Most of those were relaxed by a learned potential and then loosely by DFT, which in a few left the potential's cell as it was.", "In our tests the cohesive energies of 22 transition metals missed by 0.4 eV per atom on average, and a compound carries its elements' errors in proportion.", "The states at the Fermi level are averaged over about 0.1 eV.", "A label such as Mg1 counts that element's sites, in the structure's order.", "The formation energy is relative to bcc Ba, hcp Mg and fcc Au.", "Our list of phases has no other structure of this formula, so none was compared."], "values": {"formation_energy_eV_per_atom": -0.412, "energy_above_hull_meV_per_atom": 94, "cohesive_energy_eV_per_atom": 2.65, "band_gap_eV": 0.0, "states_at_fermi_level_per_eV_per_atom": 0.56, "unenhanced_sommerfeld_coefficient_mJ_per_K2_per_mol_of_atoms": 1.31, "density_g_per_cm3": 5.73, "volume_Å3_per_atom": 26.64, "magnetic_order": "none", "formation_energy_with_spin_orbit_eV_per_atom": -0.422, "band_gap_with_spin_orbit_eV": 0.0, "states_at_fermi_level_with_spin_orbit_per_eV_per_atom": 0.52, "dimensions_of_bonding": 3, "is_polar": false, "nearest_neighbours_Å": {"Mg–Au": 2.72, "Ba–Au": 3.53}, "neighbours": {"Ba": "6 Au at 3.53 Å and 9 Mg (3 at 3.59 and 6 at 3.83 Å)", "Mg1": "2 Au at 2.72 Å (112° apart), 6 Mg (2 at 3.03 and 4 at 3.17 Å) and 2 Ba at 3.59 Å", "Mg2": "3 Au (1 at 2.88 and 2 at 2.96 Å), 4 Mg at 3.17 Å and 4 Ba at 3.83 Å", "Au": "5 Mg (2 at 2.72, 1 at 2.88 and 2 at 2.96 Å) and 4 Ba at 3.53 Å"}, "lowest_mixture_of_other_formulas": [{"formula": "BaMg4Au2", "space_group": "P4_2/mnm", "share_of_atoms": 0.636, "formation_energy_eV_per_atom": -0.519, "structure_is_from": "Alexandria"}, {"formula": "BaMg2Au", "space_group": "Cmcm", "share_of_atoms": 0.364, "formation_energy_eV_per_atom": -0.483, "structure_is_from": "OQMD"}], "energy_above_that_mixture_meV_per_atom": 94}, "structure": {"cell": {"a": 8.658, "c": 4.515}, "sites": [["Ba", "2c", "1/3", "2/3", 0], ["Mg", "3f", 0.2018, 0, 0], ["Mg", "3g", 0.7098, 0, 0.5], ["Au", "3g", 0.3772, 0, 0.5]], "relaxed_in": "r²SCAN", "before_relaxation": {"source": "a calculated one from the Alexandria database", "space_group": "P-62m", "cell": {"a": 8.656, "c": 4.599}, "sites": [["Ba", "2c", "1/3", "2/3", 0], ["Mg", "3f", 0.2014, 0, 0], ["Mg", "3g", 0.7109, 0, 0.5], ["Au", "3g", 0.3768, 0, 0.5]]}}, "notes_on_the_results": {"notes": ["No moments survive from a start with parallel spins. The first, coarse run had moments, which died in the relaxation."]}, "run_times": {"relaxation_and_ground_state": ["The learned potential PET-MAD, first guess at the structure, which DFT may not use (11 atoms): 16 s on 4 vCPUs (Intel Xeon).", "Our DFT code, r²SCAN single point, 4 runs (11 atoms): from 23 s (128 k-points, light settings) to 35 s (396 k-points) on 4 vCPUs (Intel Xeon), summing to 1.9 min.", "Our DFT code, r²SCAN relaxation, 3 runs (11 atoms, 5 steps): from 19 s to 41 s (both of those: 200 k-points, spin-polarised) on 16 vCPUs (Intel Xeon), summing to 96 s.", "Our DFT code, r²SCAN single point with band energies (11 atoms, 225 k-points, bands at 98 k-points): 15 s on 16 vCPUs (AMD EPYC).", "Our DFT code, r²SCAN single point with density of states (11 atoms, 112 k-points, 896-point k-mesh for the density of states): 14 s on 16 vCPUs (AMD EPYC).", "Our DFT code, r²SCAN+SOC single point with density of states (11 atoms, 112 k-points, 896-point k-mesh for the density of states): 23 s on 16 vCPUs (AMD EPYC).", "Together these used 48 vCPU-minutes."]}}